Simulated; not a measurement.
{"formula": "MgRuBi", "space_group": "P4/nmm", "property": "electric field gradients and quadrupole couplings", "method": {"name": "r²SCAN", "program": "dft", "known_error": "In our tests on 74 crystals, 83 quadrupole couplings of various elements lay typically 10% from the measured ones, and within 25% four times in five, though small ones can be far off."}, "notes": ["The gradients are for atoms at rest. Vzz is the tensor's principal value of largest size. A coupling is the size of eQVzz/h, for the isotope's tabulated quadrupole moment Q (Stone, IAEA, INDC(NDS)-0833, 2021, and for Bi arXiv:2503.19488). The gradients are calculated with harder PAW data than usual, which can change the gradients at elements other than Bi by about a tenth.", "Spin–orbit coupling is left out, which can move the gradients at and beside Bi. In our tests it moved some heavy elements' by next to nothing, and Bi's in Bi₂Se₃ by over half."], "caution": "Some of these results are doubtful; see the notes after them.", "structure": {"origin_choice": 2, "cell": {"a": 4.449, "c": 6.304}, "sites": [["Mg", "2c", 0.25, 0.25, 0.2512], ["Ru", "2a", 0.75, 0.25, 0], ["Bi", "2c", 0.25, 0.25, 0.7358]], "relaxed_in": "r²SCAN", "starting_structure": "a calculated one from the Alexandria database"}, "values": {"sites": {"Mg": {"Vzz_1e21_V_per_m2": 0.35, "asymmetry": 0.0, "isotope": "25Mg", "quadrupole_coupling_size_MHz": 1.66, "highest_NQR_line_MHz": 0.499}, "Ru": {"Vzz_1e21_V_per_m2": 1.76, "asymmetry": 0.0, "isotope": "101Ru", "quadrupole_coupling_size_MHz": 19.6, "highest_NQR_line_MHz": 5.88}, "Bi": {"Vzz_1e21_V_per_m2": -32.5, "asymmetry": 0.0, "Vzz_axis": "along c (towards a neighbouring Mg)", "isotope": "209Bi", "quadrupole_coupling_size_MHz": 332, "highest_NQR_line_MHz": 55.3}}}, "ground_state": {"method": "r²SCAN", "program": "dft", "energy_above_hull_meV_per_atom": 80, "magnetic_order": "none"}, "notes_on_the_results": {"notes": ["By Löwdin's projections, Bi's p orbital along the axis of Vzz holds 1.36 electrons, and the two across it 1.21 each on average. These counts move charge from anions to cations, so they compare only between sites with like neighbours, and to about 0.03 electron. In our tests an imbalance of under 0.2 electron followed the gradient poorly.", "At Mg and Ru, a coarser mesh of k-points may change the gradient by up to a quarter, or by 0.04 × 10²¹ V/m² where it is small."]}, "run_times": {"this_property": ["r²SCAN single point with electric field gradients (6 atoms, 2,916 k-points, 800 eV cutoff): 23 s on 16 vCPUs (AMD EPYC).", "r²SCAN single point with electric field gradients (6 atoms, 1,372 k-points, 800 eV cutoff): 25 s on 4 vCPUs (AMD EPYC).", "r²SCAN single point (6 atoms, 720 k-points): 10 s on 4 vCPUs (AMD EPYC).", "Together these used 8.5 vCPU-minutes."]}}